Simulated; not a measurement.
{"formula": "Mn5FeCo6", "space_group": "Cmmm", "property": "relaxed structure and formation energy", "method": {"name": "r²SCAN", "program": "dft", "known_error": "On magnetic metals in our tests, it missed measured formation enthalpies by 0.08 eV per atom and volumes by 2% on average. Its competing phases and elements may have used any of our builds. Put on one zero, their energies agreed within 0.13 meV per atom in nine of ten, but about one magnetic run in fifty ended in another state."}, "notes": ["A learned potential took the relaxation's first steps, and DFT finished it. No distortion of lower symmetry was looked for, except any that an order of spins or orbitals brings, so the crystal may be unstable against one.", "The hull is built from a list of measured and predicted phases of these elements, in the same method. Most of those were relaxed by a learned potential and then loosely by DFT, which in a few left the potential's cell as it was.", "In our tests the cohesive energies of 22 transition metals missed by 0.4 eV per atom on average, and a compound carries its elements' errors in proportion.", "The states at the Fermi level are averaged over about 0.1 eV.", "A label such as Mn1 counts that element's sites, in the structure's order.", "The formation energy is relative to antiferromagnetic δ-Mn (lower in r²SCAN than its usual form), ferromagnetic bcc Fe and ferromagnetic fcc Co (lower in r²SCAN than its usual form).", "Our list of phases has no other structure of this formula, so none was compared.", "r²SCAN puts the magnetic metals Cr, Fe and Co too low in energy beside many of their compounds, so one that has been made can seem unstable, most of all where that element is among its competing phases. In our tests, the formation energies of CoSb, Co₂P, Zr₂Co, HfCo₂, FeGe, FeSi and Cr₃Si lay about 0.1 to 0.2 eV per atom above measured ones, but those of Pt's alloys with Cr or Fe (CrPt₃, FePt, FePt₃ and Fe₃Pt) lay about as far below.", "r²SCAN can give a metal moments that are too large, or that the real one lacks, and can choose the wrong order.", "r²SCAN's large moments on Mn made several metals' volumes over 5% too large in our tests."], "values": {"formation_energy_eV_per_atom": -0.139, "energy_above_hull_meV_per_atom": 60, "cohesive_energy_eV_per_atom": 4.24, "band_gap_eV": 0.0, "states_at_fermi_level_per_eV_per_atom": 0.71, "unenhanced_sommerfeld_coefficient_mJ_per_K2_per_mol_of_atoms": 1.68, "density_g_per_cm3": 8.26, "volume_Å3_per_atom": 11.46, "magnetic_order": "ferromagnetic", "kind_of_order_is_decided_in_this_method": true, "net_moment_μB_per_formula_unit": 25.25, "dimensions_of_bonding": 3, "is_polar": false, "nearest_neighbours_Å": {"Fe–Co": 2.44, "Mn–Co": 2.45}, "neighbours": {"Mn1": "8 Co (4 at 2.45 and 4 at 2.47 Å), 4 Mn at 2.84 Å and 2 Fe at 2.84 Å", "Mn2": "8 Co (4 at 2.46, 2 at 2.47 and 2 at 2.48 Å) and 6 Mn at 2.84 Å", "Mn3": "8 Co (2 at 2.45 and 6 at 2.46 Å), 4 Mn (2 at 2.83 and 2 at 2.84 Å) and 2 Fe at 2.85 Å", "Fe": "8 Co (4 at 2.44 and 4 at 2.45 Å) and 6 Mn (2 at 2.84 and 4 at 2.85 Å)", "Co1": "2 Fe at 2.45 Å, 6 Mn (2 at 2.45 and 4 at 2.47 Å) and 6 Co (1 at 2.80, 4 at 2.83 and 1 at 2.88 Å)", "Co2": "1 Fe at 2.44 Å, 7 Mn (1 at 2.45, 5 at 2.46 and 1 at 2.48 Å) and 6 Co (1 at 2.82, 2 at 2.83 and 3 at 2.86 Å)"}, "lowest_mixture_of_other_formulas": [{"formula": "MnCo2", "space_group": "Cmmm", "share_of_atoms": 0.389, "formation_energy_eV_per_atom": -0.151, "structure_is_from": "our own calculations"}, {"formula": "Mn2Co", "space_group": "I4/mmm", "share_of_atoms": 0.389, "formation_energy_eV_per_atom": -0.227, "structure_is_from": "our own calculations"}, {"formula": "MnFe3Co4", "space_group": "P4/mmm", "share_of_atoms": 0.222, "formation_energy_eV_per_atom": -0.233, "structure_is_from": "Alexandria"}], "energy_above_that_mixture_meV_per_atom": 60}, "structure": {"cell": {"a": 4.019, "b": 12.05, "c": 5.68}, "sites": [["Mn", "2a", 0, 0, 0], ["Mn", "4i", 0, 0.3335, 0], ["Mn", "4j", 0, 0.3328, 0.5], ["Fe", "2d", 0, 0, 0.5], ["Co", "4l", 0, 0.5, 0.2531], ["Co", "8n", 0, 0.1656, 0.2513]], "relaxed_in": "r²SCAN", "before_relaxation": {"source": "a calculated one from the Alexandria database", "space_group": "Cmmm", "cell": {"a": 4.041, "b": 12.125, "c": 5.691}, "sites": [["Mn", "2a", 0, 0, 0], ["Mn", "4i", 0, 0.3336, 0], ["Mn", "4j", 0, 0.3328, 0.5], ["Fe", "2d", 0, 0, 0.5], ["Co", "4l", 0, 0.5, 0.2524], ["Co", "8n", 0, 0.1657, 0.2507]]}}, "notes_on_the_results": {"notes": ["The relaxed crystal is itself among the listed phases, one from Alexandria."]}, "run_times": {"relaxation_and_ground_state": ["The learned potential PET-OMat, first guess at the structure, which DFT may not use (12 atoms): 10 s on 4 vCPUs (AMD EPYC).", "r²SCAN single point, 31 runs (spin-polarised): from 11 s (12 atoms, 216 k-points, light settings) to 1.7 min (24 atoms, 120 k-points, light settings) on 4 vCPUs, summing to 18 min.", "r²SCAN single point, 3 runs (spin-polarised): from 8 s (24 atoms, 120 k-points, light settings) to 16 s (12 atoms, 576 k-points) on 16 vCPUs (AMD EPYC), summing to 33 s.", "r²SCAN single point (24 atoms, 288 k-points, spin-polarised): 4 s on one H100 GPU.", "r²SCAN relaxation, 2 runs (spin-polarised, 4 steps): 1.9 min (12 atoms, 270 k-points) and 1.9 min (24 atoms, 144 k-points) on 4 vCPUs (Intel Xeon).", "r²SCAN relaxation (24 atoms, 140 k-points, spin-polarised, 6 steps): 27 s on 16 vCPUs (AMD EPYC).", "r²SCAN relaxation (48 atoms, 105 k-points, spin-polarised, 8 steps): 7 s on one H100 GPU.", "r²SCAN single point, with its SCF unconverged, 17 runs (spin-polarised, light settings): from 2.9 min (12 atoms, 216 k-points) to 13 min (24 atoms, 120 k-points) on 4 vCPUs, summing to 2.1 h.", "r²SCAN single point, with its SCF unconverged (24 atoms, 120 k-points, spin-polarised, light settings): 3.5 min on 16 vCPUs (AMD EPYC).", "r²SCAN single point, 9 runs (12 atoms, 216 k-points, spin-polarised, light settings): 63 s to 2.6 min each on 16 vCPUs (AMD EPYC), summing to 14 min.", "r²SCAN single point, 5 runs (24 atoms, 120 k-points, spin-polarised, light settings): 2.5 to 6.1 min each on 32 vCPUs, summing to 21 min.", "r²SCAN single point, 3 runs (spin-polarised, light settings): from 2.5 min (12 atoms, 216 k-points) to 13 min (24 atoms, 120 k-points) on 4 vCPUs (Intel Xeon), summing to 24 min.", "r²SCAN single point, 4 runs (spin-polarised, light settings): from 22 s (12 atoms, 216 k-points) to 1.7 min (24 atoms, 120 k-points) on one H100 GPU, summing to 3.8 min.", "r²SCAN relaxation, with its SCF unconverged (24 atoms, 140 k-points, spin-polarised, 2 steps): 15 min on 4 vCPUs (AMD EPYC).", "r²SCAN relaxation (24 atoms, 140 k-points, spin-polarised, 14 steps): 13 min on one H100 GPU.", "r²SCAN single point (24 atoms, 32 k-points, spin-polarised): 37 s on 4 vCPUs (AMD EPYC).", "r²SCAN relaxation (24 atoms, 140 k-points, spin-polarised, 5 steps): 54 s on 16 vCPUs (AMD EPYC).", "r²SCAN single point with band energies, 2 runs (12 atoms, 576 k-points, spin-polarised): 1.9 min (bands at 9 k-points) and 3.2 min (bands at 261 k-points) on 4 vCPUs (Intel Xeon).", "Together these used 29 vCPU-hours and 17 min of an H100."]}}